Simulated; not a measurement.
{"case": "N in place of Ge at the interface of GaAs on Ge(001)", "method": "The results below are calculated by density functional theory, and not measured. Each follows the name of its functional. The learned potential PET-MAD relaxed 132 starting structures. From its lowest, undistorted sites and displacements of the best, r²SCAN in our DFT code (PAW, 500 eV, Gaussian smearing of 0.1 eV) relaxed 22 to 0.02 eV/Å on a shifted 3×3 k-mesh, and gave the listed sites' values on 7×7. The cell keeps the clean superlattice's size. HSE06, also in our DFT code, ran on the whole cell at r²SCAN's structures. Its value is its difference from r²SCAN on 2×2, added to r²SCAN's. Taking that on 2×2 with another shift instead moves the energies and shifts that are given by up to 0.01 eV. Band edges are the bulk crystal's in the same functional, placed in the cell by the potential at its atoms. For the lower density, only each region's lowest site, and any undistorted rival of a distorted one, were relaxed again by r²SCAN in a wider cell, with spin where they had it and values on 4×4. The meshes leave a change of under about 0.03 eV between the densities unresolved. A site has spin only where a moment is given. Nothing has spin–orbit coupling.", "check_against_measurements": "Eight partition energies, of B, P and As between Si or Ge and SiGe and of Be and Zn at junctions on GaAs and InP, were compared with values worked out from measured concentrations, after scaling to the measured alloy where that differed. r²SCAN had the preferred side right in all eight and missed them by 0.05 eV (root mean square), and HSE06 by 0.07 eV, against 0.12 eV for guessing no preference. Arsenic was tested only against Ge, and the values on Si are means over two ordered alloys, of which that with 25% Ge gave P no preference. No measurement tested the segregation energies to the interface itself, the shifts, the offsets, any interstitial, any other dopant or host, or any other sort of junction.", "numerical_checks": "In 13 cases at such junctions, r²SCAN single points in VASP came within 0.02 eV of our DFT code's for one segregation energy each and any shift, and a finer k-mesh moved those by up to 0.02 eV. A longer search found no lower site for that energy. In eight more, with Li, Na, Cu, Br, Tl, Pb, Sc and Cd, r²SCAN in VASP came within 0.03 eV.", "limits": "This is one ordered interface at 0 K, with one dopant atom in each cell. It has no steps, dislocations, vacancies, clusters or second phases, which can dominate a real sample, and nothing tests whether so much of the dopant would dissolve.", "interface": "Calculated figures here are r²SCAN's, unless another method is named. The cell is a coherent (001) superlattice of 28 Å of Ge and 28 Å of GaAs, in the diamond and zinc-blende structures, at r²SCAN's lattice constant of Ge (a = 5.676 Å). The GaAs is stretched by 0.2% in the plane. Each interface has one plane of Ge and Ga in a chequered pattern, between a plane of Ge and one of As, which keeps it neutral. In r²SCAN the clean cell has a gap of only 0.23 eV on a k-mesh through Γ, so a small shift of the bands can move charge between the layers. The atoms and the period were relaxed in r²SCAN from the ideal lattice's sites. No other arrangement was tried, and there are no dislocations.", "definitions": "The segregation energy is that of the cell with N on the lowest site found at the interface, less that with it on the lowest found in one side's interior, both in place of Ge. It is negative where the dopant prefers the interface, which reaches from about 3.5 Å under the boundary to 3.6 Å over it. The boundary is the height at which Ge, below, meets GaAs. The energies in sites count from that lowest site at the interface. Every cell is neutral and has one dopant, so in an interior too the dopants form a sheet. Its carriers can pass to the other side, 1 to 2 nm away, so that reference isn't a bulk crystal's at a set Fermi level. The shift is the rise that the dopant gives to the bands of GaAs against those of Ge, from the electrostatic potential at each side's deep atoms, followed along its slope to the boundary. Only one of the cell's two interfaces is doped. An offset is the edge of GaAs less that of Ge. N was also tried as an interstitial, with DFT only where the potential put that near the lowest. Sites that replace different atoms are compared at the chemical potentials that the crystals Ge and GaAs set. It wasn't tried in place of Ga or As, where it may lie lower.", "dopant_density_in_1e14_per_cm2": 1.55, "segregation_energy_eV": {"from the interior of Ge": {"r2SCAN": -0.39, "HSE06": -0.4}}, "band_offset_shift_eV": {"r2SCAN": null, "HSE06": null}, "lowest_site_at_the_interface": {"relaxed_in": "r2SCAN", "place": "the second atomic layer of Ge", "sort": "in place of Ge", "height_over_the_boundary_A": -1.4, "neighbours": "1 Ga at 2.09 Å and 3 Ge at 2.10 to 2.17 Å", "replaces_atom": 73}, "band_offsets_eV": {"r2SCAN": {"clean": {"valence": -0.75, "conduction": -0.16}}, "HSE06": {"clean": {"valence": -0.8, "conduction": -0.23}}}, "at_a_lower_density_in_r2SCAN": {"dopant_density_in_1e14_per_cm2": 0.78, "segregation_energy_eV": {"from the interior of Ge": -0.49}, "band_offset_shift_eV": null, "neighbours_at_the_interface": "1 Ga at 2.07 Å and 3 Ge at 2.08 to 2.15 Å"}, "sites": [{"relaxed_in": "r2SCAN", "place": "the interior of Ge", "sort": "in place of Ge", "height_over_the_boundary_A": -15.6, "neighbours": "4 Ge at 2.14 Å", "replaces_atom": 33, "counts_as_the_interface": false, "energy_eV": {"r2SCAN": 0.39, "HSE06": 0.4}}, {"relaxed_in": "r2SCAN", "place": "the seventh atomic layer of Ge", "sort": "in place of Ge", "height_over_the_boundary_A": -8.5, "neighbours": "4 Ge at 2.14 Å", "replaces_atom": 53, "counts_as_the_interface": false, "energy_eV": {"r2SCAN": 0.39}}, {"relaxed_in": "r2SCAN", "place": "the third atomic layer of Ge", "sort": "in place of Ge", "height_over_the_boundary_A": -2.8, "neighbours": "4 Ge at 2.13 to 2.14 Å", "replaces_atom": 69, "counts_as_the_interface": true, "energy_eV": {"r2SCAN": 0.42}, "band_offset_shift_eV": {"r2SCAN": null}}, {"relaxed_in": "r2SCAN", "place": "the second atomic layer of Ge", "sort": "in place of Ge", "height_over_the_boundary_A": -1.4, "neighbours": "1 Ga at 2.09 Å and 3 Ge at 2.10 to 2.17 Å", "replaces_atom": 73, "counts_as_the_interface": true, "energy_eV": {"r2SCAN": 0.0, "HSE06": 0.0}, "band_offset_shift_eV": {"r2SCAN": null, "HSE06": null}}, {"relaxed_in": "r2SCAN", "place": "the first atomic layer of Ge", "sort": "in place of Ge", "height_over_the_boundary_A": -0.3, "neighbours": "1 As at 1.92 Å and 2 Ge at 1.99 Å", "replaces_atom": 79, "moved_off_that_site_A": 0.6, "moment_muB": {"r2SCAN": null}, "counts_as_the_interface": true, "energy_eV": {"r2SCAN": null}, "band_offset_shift_eV": {"r2SCAN": null}}, {"relaxed_in": "r2SCAN", "place": "the interface", "sort": "as an interstitial", "height_over_the_boundary_A": -0.3, "neighbours": "2 Ge at 1.82 to 1.84 Å and 1 Ga at 1.99 Å", "largest_move_of_another_atom_A": 0.7, "moment_muB": {"r2SCAN": null}, "counts_as_the_interface": true, "energy_eV": {"r2SCAN": null}, "band_offset_shift_eV": {"r2SCAN": null}}], "change_in_an_electrons_potential_energy": {"about": "In r²SCAN, with the dopant on that lowest site: the median over the other atoms in slices of 4 Å, against the deep atoms of Ge.", "height_over_the_boundary_A": [-25, -22, -18, -14, -10, -6, -2, 2, 6, 10, 14, 18, 22, 26, 28], "eV": [0.01, 0.01, 0.01, 0.0, -0.01, -0.03, 0.03, 0.04, 0.04, 0.04, 0.03, 0.03, 0.03, 0.02, 0.02]}, "why_null": ["For r²SCAN's shift, HSE06's shift, the lower density's shift and a shift in sites: the doped cell has a partly filled band or bent bands, so that the shift depends on where it's read.", "For an energy in sites and a shift in sites: a run gave no sound result."], "structures": {"about": "Cartesian positions in Å, both relaxed in r²SCAN. The doped one has the lowest site at the interface, and began from PET-MAD's relaxed structure. Atoms count from 1.", "cell": [[8.0271, 0.0, 0.0], [0.0, 8.0271, 0.0], [0.0, 0.0, 56.6825]], "boundary_z": 27.61, "clean": ["Ge 1.981 0.001 0.694", "Ge 5.995 4.014 0.694", "Ge 6.045 0.001 0.694", "Ge 2.031 4.014 0.694", "Ge 2.006 2.007 2.114", "Ge 6.020 6.021 2.114", "Ge 2.006 6.021 2.114", "Ge 6.020 2.007 2.114", "Ge 4.013 2.020 3.535", "Ge -0.001 6.034 3.535", "Ge 4.013 6.009 3.535", "Ge -0.001 1.995 3.535", "Ge -0.001 0.001 4.963", "Ge 4.013 4.015 4.963", "Ge 4.013 0.001 4.942", "Ge -0.001 4.015 4.942", "Ge 2.011 0.001 6.373", "Ge 6.024 4.015 6.373", "Ge 6.015 0.001 6.373", "Ge 2.001 4.015 6.373", "Ge 2.006 2.008 7.792", "Ge 6.020 6.022 7.792", "Ge 2.006 6.022 7.792", "Ge 6.020 2.008 7.792", "Ge 4.013 2.010 9.212", "Ge -0.001 6.024 9.212", "Ge 4.013 6.020 9.212", "Ge -0.001 2.007 9.212", "Ge -0.001 0.002 10.633", "Ge 4.013 4.015 10.633", "Ge 4.013 0.002 10.630", "Ge -0.001 4.015 10.630", "Ge 2.006 0.002 12.051", "Ge 6.020 4.015 12.051", "Ge 6.019 0.002 12.051", "Ge 2.005 4.015 12.052", "Ge 2.006 2.009 13.471", "Ge 6.019 6.022 13.471", "Ge 2.006 6.022 13.471", "Ge 6.019 2.009 13.471", "Ge 4.013 2.008 14.891", "Ge -0.001 6.021 14.891", "Ge 4.013 6.023 14.891", "Ge -0.001 2.009 14.891", "Ge -0.001 0.002 16.309", "Ge 4.013 4.015 16.309", "Ge 4.013 0.002 16.312", "Ge -0.001 4.015 16.312", "Ge 2.004 0.002 17.730", "Ge 6.017 4.015 17.730", "Ge 6.021 0.002 17.730", "Ge 2.008 4.015 17.730", "Ge 2.006 2.008 19.150", "Ge 6.019 6.022 19.150", "Ge 2.006 6.022 19.150", "Ge 6.019 2.008 19.150", "Ge 4.013 2.003 20.569", "Ge -0.001 6.017 20.569", "Ge 4.013 6.026 20.569", "Ge -0.001 2.013 20.569", "Ge -0.001 0.001 21.979", "Ge 4.013 4.015 21.979", "Ge 4.012 0.001 22.000", "Ge -0.001 4.015 22.000", "Ge 1.993 0.001 23.407", "Ge 6.007 4.014 23.407", "Ge 6.032 0.001 23.407", "Ge 2.018 4.014 23.407", "Ge 2.006 2.007 24.828", "Ge 6.019 6.021 24.828", "Ge 2.006 6.021 24.828", "Ge 6.019 2.007 24.828", "Ge 4.012 2.032 26.247", "Ge -0.001 6.046 26.247", "Ge 4.012 5.996 26.247", "Ge -0.001 1.982 26.247", "Ga -0.001 0.000 27.627", "Ga 4.013 4.014 27.627", "Ge 4.013 0.000 27.606", "Ge -0.001 4.014 27.606", "As 2.015 0.000 29.082", "As 6.029 4.013 29.082", "As 6.010 0.000 29.082", "As 1.997 4.013 29.082", "Ga 2.006 2.007 30.497", "Ga 6.020 6.020 30.497", "Ga 2.006 6.020 30.497", "Ga 6.019 2.006 30.497", "As 4.013 2.020 31.912", "As -0.001 6.034 31.912", "As 4.013 6.005 31.911", "As -0.001 1.992 31.912", "Ga -0.001 -0.001 33.339", "Ga 4.013 4.013 33.339", "Ga 4.013 -0.001 33.315", "Ga -0.001 4.013 33.315", "As 2.012 -0.001 34.741", "As 6.025 4.013 34.741", "As 6.014 -0.001 34.741", "As 2.001 4.013 34.741", "Ga 2.006 2.006 36.155", "Ga 6.020 6.019 36.155", "Ga 2.006 6.019 36.155", "Ga 6.020 2.006 36.155", "As 4.013 2.007 37.570", "As -0.001 6.021 37.570", "As 4.013 6.017 37.570", "As -0.001 2.004 37.570", "Ga 0.000 -0.001 38.985", "Ga 4.013 4.012 38.985", "Ga 4.013 -0.001 38.982", "Ga 0.000 4.012 38.982", "As 2.007 -0.001 40.398", "As 6.020 4.012 40.398", "As 6.019 -0.001 40.398", "As 2.006 4.012 40.398", "Ga 2.007 2.005 41.812", "Ga 6.020 6.019 41.812", "Ga 2.007 6.019 41.812", "Ga 6.020 2.005 41.812", "As 4.013 2.005 43.226", "As 0.000 6.018 43.226", "As 4.013 6.019 43.226", "As 0.000 2.006 43.226", "Ga 0.000 -0.001 44.639", "Ga 4.013 4.012 44.639", "Ga 4.013 -0.002 44.641", "Ga 0.000 4.012 44.641", "As 2.005 -0.001 46.054", "As 6.019 4.012 46.054", "As 6.022 -0.001 46.054", "As 2.008 4.012 46.054", "Ga 2.007 2.005 47.468", "Ga 6.020 6.019 47.468", "Ga 2.007 6.019 47.468", "Ga 6.020 2.005 47.468", "As 4.013 2.000 48.882", "As 0.000 6.014 48.882", "As 4.013 6.025 48.882", "As 0.000 2.011 48.882", "Ga 0.000 -0.001 50.284", "Ga 4.013 4.013 50.284", "Ga 4.013 -0.001 50.309", "Ga 0.000 4.013 50.309", "As 1.992 -0.001 51.712", "As 6.006 4.013 51.712", "As 6.034 -0.001 51.712", "As 2.021 4.013 51.712", "Ga 2.006 2.006 53.127", "Ga 6.020 6.020 53.127", "Ga 2.006 6.020 53.127", "Ga 6.020 2.006 53.127", "As 4.013 1.998 54.542", "As 0.000 6.011 54.542", "As 4.013 6.029 54.542", "As 0.000 2.016 54.542", "Ga 0.000 0.000 55.997", "Ga 4.013 4.014 55.997", "Ge 4.013 0.000 56.018", "Ge 0.000 4.014 56.018"], "doped": ["Ge 1.980 -0.001 0.718", "Ge 5.993 4.012 0.718", "Ge 6.044 -0.001 0.718", "Ge 2.030 4.012 0.718", "Ge 2.004 2.006 2.143", "Ge 6.018 6.019 2.143", "Ge 2.004 6.019 2.143", "Ge 6.018 2.006 2.143", "Ge 4.011 2.019 3.570", "Ge -0.003 6.032 3.569", "Ge 4.011 6.008 3.569", "Ge -0.003 1.994 3.569", "Ge -0.003 0.000 5.003", "Ge 4.010 4.014 5.004", "Ge 4.010 0.000 4.983", "Ge -0.003 4.014 4.982", "Ge 2.007 0.001 6.419", "Ge 6.022 4.015 6.419", "Ge 6.013 0.001 6.419", "Ge 1.998 4.015 6.419", "Ge 2.002 2.008 7.843", "Ge 6.017 6.022 7.845", "Ge 2.002 6.022 7.845", "Ge 6.017 2.008 7.843", "Ge 4.010 2.011 9.267", "Ge -0.004 6.026 9.273", "Ge 4.010 6.022 9.269", "Ge -0.004 2.008 9.269", "Ge -0.004 0.006 10.699", "Ge 4.009 4.016 10.694", "Ge 4.009 0.004 10.692", "Ge -0.004 4.015 10.695", "Ge 2.006 0.007 12.121", "Ge 6.014 4.017 12.120", "Ge 6.013 0.007 12.121", "Ge 2.004 4.017 12.120", "Ge 2.008 2.013 13.551", "Ge 6.014 6.025 13.542", "Ge 2.004 6.025 13.541", "Ge 6.011 2.013 13.551", "Ge 4.009 2.015 14.988", "Ge -0.004 6.026 14.961", "Ge 4.009 6.027 14.969", "Ge -0.004 2.015 14.968", "Ge -0.004 0.004 16.384", "Ge 4.010 4.033 16.408", "Ge 4.010 -0.003 16.406", "Ge -0.004 4.024 16.389", "Ge 1.991 -0.001 17.819", "Ge 6.027 4.033 17.825", "Ge 6.029 -0.001 17.819", "Ge 1.993 4.033 17.825", "Ge 1.999 2.013 19.226", "Ge 6.047 6.033 19.270", "Ge 1.974 6.033 19.270", "Ge 6.022 2.013 19.226", "Ge 4.011 2.009 20.633", "Ge -0.003 6.031 20.768", "Ge 4.011 6.035 20.642", "Ge -0.003 2.019 20.653", "Ge -0.002 0.084 22.153", "Ge 4.011 4.018 22.036", "Ge 4.011 0.012 22.063", "Ge -0.002 3.953 22.159", "Ge 2.050 0.060 23.535", "Ge 5.954 3.974 23.521", "Ge 5.973 0.060 23.535", "Ge 2.070 3.973 23.521", "Ge 2.216 2.023 25.064", "Ge 6.020 6.023 24.849", "Ge 2.003 6.023 24.848", "Ge 5.809 2.023 25.062", "N 4.007 1.966 26.266", "Ge -0.002 6.039 26.266", "Ge 4.011 5.973 26.228", "Ge -0.001 1.982 26.271", "Ga -0.002 0.004 27.627", "Ga 4.011 3.739 27.367", "Ge 4.010 0.199 27.394", "Ge -0.002 3.996 27.603", "As 2.063 0.038 28.985", "As 5.964 3.949 28.966", "As 5.959 0.038 28.984", "As 2.058 3.949 28.967", "Ga 2.009 1.998 30.450", "Ga 5.949 6.003 30.350", "Ga 2.074 6.003 30.351", "Ga 6.015 1.998 30.449", "As 4.012 2.011 31.865", "As -0.002 6.015 31.729", "As 4.012 5.995 31.845", "As -0.002 1.984 31.847", "Ga -0.001 -0.044 33.226", "Ga 4.013 4.006 33.281", "Ga 4.013 -0.013 33.254", "Ga -0.001 4.030 33.214", "As 1.999 -0.021 34.662", "As 6.035 4.013 34.668", "As 6.027 -0.021 34.663", "As 1.990 4.013 34.667", "Ga 1.996 1.996 36.076", "Ga 6.023 6.011 36.095", "Ga 2.003 6.011 36.095", "Ga 6.031 1.996 36.076", "As 4.013 1.998 37.490", "As 0.000 6.014 37.517", "As 4.013 6.011 37.509", "As 0.000 1.997 37.509", "Ga 0.000 -0.006 38.933", "Ga 4.014 4.001 38.921", "Ga 4.013 -0.003 38.921", "Ga 0.000 4.004 38.929", "As 2.009 -0.004 40.347", "As 6.018 4.005 40.346", "As 6.018 -0.004 40.347", "As 2.009 4.005 40.346", "Ga 2.008 2.001 41.769", "Ga 6.019 6.014 41.765", "Ga 2.009 6.014 41.765", "Ga 6.019 2.001 41.769", "As 4.014 2.002 43.190", "As 0.000 6.015 43.184", "As 4.014 6.016 43.188", "As 0.000 2.002 43.187", "Ga 0.000 -0.005 44.605", "Ga 4.014 4.009 44.607", "Ga 4.014 -0.005 44.609", "Ga 0.000 4.010 44.608", "As 2.005 -0.004 46.028", "As 6.019 4.010 46.028", "As 6.022 -0.004 46.028", "As 2.008 4.010 46.028", "Ga 2.006 2.003 47.447", "Ga 6.021 6.017 47.448", "Ga 2.007 6.017 47.448", "Ga 6.021 2.003 47.447", "As 4.013 1.999 48.868", "As 0.000 6.012 48.869", "As 4.013 6.023 48.868", "As 0.000 2.009 48.869", "Ga 0.000 -0.003 50.277", "Ga 4.013 4.011 50.276", "Ga 4.013 -0.002 50.301", "Ga 0.000 4.011 50.301", "As 1.992 -0.002 51.711", "As 6.006 4.011 51.711", "As 6.034 -0.002 51.711", "As 2.021 4.011 51.711", "Ga 2.006 2.005 53.131", "Ga 6.019 6.018 53.131", "Ga 2.006 6.018 53.131", "Ga 6.019 2.005 53.131", "As 4.012 1.996 54.553", "As -0.001 6.010 54.553", "As 4.013 6.028 54.553", "As -0.001 2.014 54.553", "Ga -0.002 -0.001 56.014", "Ga 4.012 4.012 56.014", "Ge 4.012 -0.001 56.034", "Ge -0.002 4.012 56.035"]}, "run_times": ["r²SCAN relaxation in our DFT code, 24 runs (160 to 161 atoms): 316 to 1,275 s each on 16 vCPUs (AMD EPYC, Intel Xeon).", "search of the dopant's sites with the learned potential PET-MAD (160 atoms): 291 s on 16 vCPUs (AMD EPYC).", "r²SCAN single point in our DFT code, 7 runs (2 to 160 atoms): 6 to 191 s each on 16 vCPUs (AMD EPYC, Intel Xeon).", "r²SCAN single point in our DFT code, 11 runs (160 to 161 atoms): 374 to 1,005 s each on 32 vCPUs (AMD EPYC, Intel Xeon).", "r²SCAN relaxation in our DFT code, 5 runs (160 to 320 atoms): 426 to 653 s each on 32 vCPUs (AMD EPYC).", "run in our DFT code that needed a larger machine, 2 runs (160 to 161 atoms): 1,340 to 1,362 s each on 60 vCPUs (AMD EPYC, Intel Xeon).", "HSE06 single point in our DFT code, 6 runs (160 atoms): 139 to 198 s each on 32 vCPUs (AMD EPYC).", "r²SCAN single point in our DFT code, 3 runs (320 atoms): 806 to 1,061 s each on 60 vCPUs (Intel Xeon).", "r²SCAN band edges of a bulk crystal in our DFT code, 4 runs (2 atoms): 4 to 8 s each on 16 vCPUs (AMD EPYC).", "HSE06 band edges of a bulk crystal in our DFT code, 2 runs (2 atoms): 6 to 7 s each on 16 vCPUs (AMD EPYC)."]}